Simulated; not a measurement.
{"formula": "Sr3MoO6", "space_group": "P2_1/c", "property": "shifts of the vibrations at Γ with pressure", "method": {"name": "harmonic modes at Γ, from force constants by perturbation theory in r²SCAN, in cells with 2% less and more volume, with the shape and atoms relaxed", "program": "The DFT code, with our own scripts for the modes and their slopes", "known_error": "In our tests on 14 insulators without moments, half of 62 measured slopes, all under 10 cm⁻¹ per GPa, were met within 0.4, and nine in ten within 1.1."}, "notes": ["A Grüneisen parameter is −d ln ν/d ln V, and a slope is that times the frequency over the bulk modulus, both at zero pressure and 0 K.", "In our tests, two codes' Grüneisen parameters differed by up to 0.15 for lines above 170 cm⁻¹, and mostly by up to 0.4 for those from 90 to 150, and none under 90 was compared. For a line near 90 cm⁻¹ that pressure softens fast, they were −5.9 and −4.4.", "Polar modes are taken at their transverse frequencies.", "The cell's angles change too, so the axes' changes needn't add up to the volume's.", "Wavevectors q are in the reciprocal axes of the conventional cell.", "The remaining notes are on the crystal's structure and ground state.", "The gap in r²SCAN is typically 20 to 30% too narrow, by our tests."], "caution": "Some of these results are doubtful; see the notes after them.", "values": {"highest_mode_slope_cm-1_per_GPa": 5.5, "highest_mode_gruneisen_parameter": 0.84, "least_gruneisen_parameter_of_modes_from_50_cm-1": 0.3, "modes": [{"frequency_cm-1": 75, "symmetry": "Au", "allowed_in": "infrared", "gruneisen_parameter": 0.3, "slope_cm-1_per_GPa": 0.2, "kinetic_energy_and_motion": "Sr 51%, O 25%, Mo 24%"}, {"frequency_cm-1": 83, "symmetry": "Bu", "allowed_in": "infrared", "gruneisen_parameter": 4.3, "slope_cm-1_per_GPa": 3.1, "kinetic_energy_and_motion": "Sr 72%, O 26%"}, {"frequency_cm-1": 86, "symmetry": "Au", "allowed_in": "infrared", "gruneisen_parameter": 1.4, "slope_cm-1_per_GPa": 1.1, "kinetic_energy_and_motion": "Sr 90%"}, {"frequency_cm-1": 94, "symmetry": "Ag", "allowed_in": "Raman", "gruneisen_parameter": 2.8, "slope_cm-1_per_GPa": 2.3, "kinetic_energy_and_motion": "Sr 82%, O 18%"}, {"frequency_cm-1": 100, "symmetry": "Bu", "allowed_in": "infrared", "gruneisen_parameter": 0.6, "slope_cm-1_per_GPa": 0.5, "kinetic_energy_and_motion": "Sr 41%, Mo 34%, O 25%"}, {"frequency_cm-1": 104, "symmetry": "Bg", "allowed_in": "Raman", "gruneisen_parameter": 1.5, "slope_cm-1_per_GPa": 1.4, "kinetic_energy_and_motion": "Sr 73%, O 27%"}, {"frequency_cm-1": 105, "symmetry": "Au", "allowed_in": "infrared", "gruneisen_parameter": 1.1, "slope_cm-1_per_GPa": 1.0, "kinetic_energy_and_motion": "Sr 59%, Mo 25%, O 16%"}, {"frequency_cm-1": 112, "symmetry": "Ag", "allowed_in": "Raman", "gruneisen_parameter": 2.5, "slope_cm-1_per_GPa": 2.5, "kinetic_energy_and_motion": "Sr 54%, O 46%"}, {"frequency_cm-1": 119, "symmetry": "Bu", "allowed_in": "infrared", "gruneisen_parameter": 1.8, "slope_cm-1_per_GPa": 1.8, "kinetic_energy_and_motion": "Sr 72%"}, {"frequency_cm-1": 121, "symmetry": "Au", "allowed_in": "infrared", "gruneisen_parameter": 1.2, "slope_cm-1_per_GPa": 1.2, "kinetic_energy_and_motion": "Sr 77%"}, {"frequency_cm-1": 127, "symmetry": "Ag", "allowed_in": "Raman", "gruneisen_parameter": 1.9, "slope_cm-1_per_GPa": 2.0, "kinetic_energy_and_motion": "Sr 97%"}, {"frequency_cm-1": 133, "symmetry": "Bg", "allowed_in": "Raman", "gruneisen_parameter": 2.0, "slope_cm-1_per_GPa": 2.3, "kinetic_energy_and_motion": "Sr 86%"}, {"frequency_cm-1": 146, "symmetry": "Bu", "allowed_in": "infrared", "gruneisen_parameter": 1.9, "slope_cm-1_per_GPa": 2.3, "kinetic_energy_and_motion": "Sr 71%, O 23%"}, {"frequency_cm-1": 149, "symmetry": "Au", "allowed_in": "infrared", "gruneisen_parameter": 2.2, "slope_cm-1_per_GPa": 2.9, "kinetic_energy_and_motion": "O 45%, Sr 44%"}, {"frequency_cm-1": 151, "symmetry": "Bg", "allowed_in": "Raman", "gruneisen_parameter": 2.1, "slope_cm-1_per_GPa": 2.7, "kinetic_energy_and_motion": "Sr 89%"}, {"frequency_cm-1": 159, "symmetry": "Au", "allowed_in": "infrared", "gruneisen_parameter": 1.5, "slope_cm-1_per_GPa": 2.0, "kinetic_energy_and_motion": "Sr 84%"}, {"frequency_cm-1": 167, "symmetry": "Bu", "allowed_in": "infrared", "gruneisen_parameter": 1.7, "slope_cm-1_per_GPa": 2.4, "kinetic_energy_and_motion": "Sr 68%, O 30%"}, {"frequency_cm-1": 167, "symmetry": "Bg", "allowed_in": "Raman", "gruneisen_parameter": 1.4, "slope_cm-1_per_GPa": 2.0, "kinetic_energy_and_motion": "O 76%, Sr 24%; turns MoO₆ groups"}, {"frequency_cm-1": 176, "symmetry": "Au", "allowed_in": "infrared", "gruneisen_parameter": 0.96, "slope_cm-1_per_GPa": 1.5, "kinetic_energy_and_motion": "O 54%, Sr 27%, Mo 19%"}, {"frequency_cm-1": 176, "symmetry": "Bu", "allowed_in": "infrared", "gruneisen_parameter": 1.49, "slope_cm-1_per_GPa": 2.3, "kinetic_energy_and_motion": "Sr 65%, O 22%"}, {"frequency_cm-1": 186, "symmetry": "Ag", "allowed_in": "Raman", "gruneisen_parameter": 1.83, "slope_cm-1_per_GPa": 2.9, "kinetic_energy_and_motion": "O 54%, Sr 46%"}, {"frequency_cm-1": 204, "symmetry": "Ag", "allowed_in": "Raman", "gruneisen_parameter": 1.56, "slope_cm-1_per_GPa": 2.8, "kinetic_energy_and_motion": "O 84%, Sr 16%; turns MoO₆ groups"}, {"frequency_cm-1": 204, "symmetry": "Au", "allowed_in": "infrared", "gruneisen_parameter": 2.22, "slope_cm-1_per_GPa": 3.9, "kinetic_energy_and_motion": "Sr 48%, O 29%, Mo 23%"}, {"frequency_cm-1": 205, "symmetry": "Bg", "allowed_in": "Raman", "gruneisen_parameter": 1.61, "slope_cm-1_per_GPa": 2.9, "kinetic_energy_and_motion": "O 88%; turns MoO₆ groups"}, {"frequency_cm-1": 206, "symmetry": "Bu", "allowed_in": "infrared", "gruneisen_parameter": 2.4, "slope_cm-1_per_GPa": 4.3, "kinetic_energy_and_motion": "Sr 47%, O 32%, Mo 21%"}, {"frequency_cm-1": 226, "symmetry": "Au", "allowed_in": "infrared", "gruneisen_parameter": 1.86, "slope_cm-1_per_GPa": 3.6, "kinetic_energy_and_motion": "O 62%, Sr 26%"}, {"frequency_cm-1": 244, "symmetry": "Bg", "allowed_in": "Raman", "gruneisen_parameter": 2.25, "slope_cm-1_per_GPa": 4.8, "kinetic_energy_and_motion": "O 87%; turns MoO₆ groups"}, {"frequency_cm-1": 248, "symmetry": "Bu", "allowed_in": "infrared", "gruneisen_parameter": 0.97, "slope_cm-1_per_GPa": 2.1, "kinetic_energy_and_motion": "O 75%, Mo 15%; bends MoO₆ groups"}, {"frequency_cm-1": 252, "symmetry": "Au", "allowed_in": "infrared", "gruneisen_parameter": 1.25, "slope_cm-1_per_GPa": 2.7, "kinetic_energy_and_motion": "O 79%; bends MoO₆ groups"}, {"frequency_cm-1": 261, "symmetry": "Ag", "allowed_in": "Raman", "gruneisen_parameter": 1.97, "slope_cm-1_per_GPa": 4.4, "kinetic_energy_and_motion": "O 95%; turns MoO₆ groups"}, {"frequency_cm-1": 267, "symmetry": "Bu", "allowed_in": "infrared", "gruneisen_parameter": 1.24, "slope_cm-1_per_GPa": 2.9, "kinetic_energy_and_motion": "O 80%; bends MoO₆ groups"}, {"frequency_cm-1": 285, "symmetry": "Au", "allowed_in": "infrared", "gruneisen_parameter": 2.0, "slope_cm-1_per_GPa": 4.9, "kinetic_energy_and_motion": "O 81%; bends MoO₆ groups"}, {"frequency_cm-1": 311, "symmetry": "Bu", "allowed_in": "infrared", "gruneisen_parameter": 1.49, "slope_cm-1_per_GPa": 4.0, "kinetic_energy_and_motion": "O 73%, Mo 16%; bends MoO₆ groups"}, {"frequency_cm-1": 326, "symmetry": "Au", "allowed_in": "infrared", "gruneisen_parameter": 0.6, "slope_cm-1_per_GPa": 1.7, "kinetic_energy_and_motion": "O 48%, Mo 47%; bends MoO₆ groups"}, {"frequency_cm-1": 336, "symmetry": "Bu", "allowed_in": "infrared", "gruneisen_parameter": 0.97, "slope_cm-1_per_GPa": 2.8, "kinetic_energy_and_motion": "O 50%, Mo 45%; bends MoO₆ groups"}, {"frequency_cm-1": 344, "symmetry": "Bu", "allowed_in": "infrared", "gruneisen_parameter": 1.0, "slope_cm-1_per_GPa": 3.0, "kinetic_energy_and_motion": "O 55%, Mo 40%; bends MoO₆ groups"}, {"frequency_cm-1": 384, "symmetry": "Au", "allowed_in": "infrared", "gruneisen_parameter": 0.82, "slope_cm-1_per_GPa": 2.7, "kinetic_energy_and_motion": "O 62%, Mo 31%; bends MoO₆ groups"}, {"frequency_cm-1": 391, "symmetry": "Bu", "allowed_in": "infrared", "gruneisen_parameter": 0.66, "slope_cm-1_per_GPa": 2.2, "kinetic_energy_and_motion": "O 73%, Mo 23%; bends MoO₆ groups"}, {"frequency_cm-1": 397, "symmetry": "Ag", "allowed_in": "Raman", "gruneisen_parameter": 0.61, "slope_cm-1_per_GPa": 2.1, "kinetic_energy_and_motion": "O 99%; bends MoO₆ groups"}, {"frequency_cm-1": 409, "symmetry": "Bg", "allowed_in": "Raman", "gruneisen_parameter": 0.73, "slope_cm-1_per_GPa": 2.6, "kinetic_energy_and_motion": "O 99%; bends MoO₆ groups"}, {"frequency_cm-1": 423, "symmetry": "Au", "allowed_in": "infrared", "gruneisen_parameter": 0.83, "slope_cm-1_per_GPa": 3.0, "kinetic_energy_and_motion": "O 85%; bends MoO₆ groups"}, {"frequency_cm-1": 430, "symmetry": "Ag", "allowed_in": "Raman", "gruneisen_parameter": 0.81, "slope_cm-1_per_GPa": 3.0, "kinetic_energy_and_motion": "O 100%; bends MoO₆ groups"}, {"frequency_cm-1": 437, "symmetry": "Bg", "allowed_in": "Raman", "gruneisen_parameter": 0.83, "slope_cm-1_per_GPa": 3.1, "kinetic_energy_and_motion": "O 100%; bends MoO₆ groups"}, {"frequency_cm-1": 439, "symmetry": "Ag", "allowed_in": "Raman", "gruneisen_parameter": 0.83, "slope_cm-1_per_GPa": 3.1, "kinetic_energy_and_motion": "O 100%; bends MoO₆ groups"}, {"frequency_cm-1": 458, "symmetry": "Bg", "allowed_in": "Raman", "gruneisen_parameter": 0.83, "slope_cm-1_per_GPa": 3.3, "kinetic_energy_and_motion": "O 100%; bends MoO₆ groups"}, {"frequency_cm-1": 498, "symmetry": "Bu", "allowed_in": "infrared", "gruneisen_parameter": 1.38, "slope_cm-1_per_GPa": 5.9, "kinetic_energy_and_motion": "O 96%; stretches Mo–O antisymmetrically"}, {"frequency_cm-1": 502, "symmetry": "Au", "allowed_in": "infrared", "gruneisen_parameter": 1.34, "slope_cm-1_per_GPa": 5.8, "kinetic_energy_and_motion": "O 95%; stretches Mo–O antisymmetrically"}, {"frequency_cm-1": 516, "symmetry": "Bu", "allowed_in": "infrared", "gruneisen_parameter": 1.44, "slope_cm-1_per_GPa": 6.4, "kinetic_energy_and_motion": "O 95%; stretches Mo–O antisymmetrically"}, {"frequency_cm-1": 518, "symmetry": "Ag", "allowed_in": "Raman", "gruneisen_parameter": 1.55, "slope_cm-1_per_GPa": 6.9, "kinetic_energy_and_motion": "O 100%; stretches Mo–O antisymmetrically"}, {"frequency_cm-1": 537, "symmetry": "Au", "allowed_in": "infrared", "gruneisen_parameter": 1.25, "slope_cm-1_per_GPa": 5.8, "kinetic_energy_and_motion": "O 91%; stretches Mo–O antisymmetrically"}, {"frequency_cm-1": 542, "symmetry": "Bg", "allowed_in": "Raman", "gruneisen_parameter": 1.39, "slope_cm-1_per_GPa": 6.5, "kinetic_energy_and_motion": "O 100%; stretches Mo–O antisymmetrically"}, {"frequency_cm-1": 543, "symmetry": "Bu", "allowed_in": "infrared", "gruneisen_parameter": 1.16, "slope_cm-1_per_GPa": 5.5, "kinetic_energy_and_motion": "O 91%; stretches Mo–O antisymmetrically"}, {"frequency_cm-1": 545, "symmetry": "Ag", "allowed_in": "Raman", "gruneisen_parameter": 1.45, "slope_cm-1_per_GPa": 6.8, "kinetic_energy_and_motion": "O 100%; stretches Mo–O antisymmetrically"}, {"frequency_cm-1": 583, "symmetry": "Au", "allowed_in": "infrared", "gruneisen_parameter": 1.09, "slope_cm-1_per_GPa": 5.5, "kinetic_energy_and_motion": "O 82%, Mo 18%; stretches Mo–O antisymmetrically"}, {"frequency_cm-1": 629, "symmetry": "Bg", "allowed_in": "Raman", "gruneisen_parameter": 1.18, "slope_cm-1_per_GPa": 6.4, "kinetic_energy_and_motion": "O 99%; stretches Mo–O antisymmetrically"}, {"frequency_cm-1": 765, "symmetry": "Bg", "allowed_in": "Raman", "gruneisen_parameter": 0.84, "slope_cm-1_per_GPa": 5.5, "kinetic_energy_and_motion": "O 100%; stretches Mo–O symmetrically"}, {"frequency_cm-1": 767, "symmetry": "Ag", "allowed_in": "Raman", "gruneisen_parameter": 0.84, "slope_cm-1_per_GPa": 5.5, "kinetic_energy_and_motion": "O 100%; stretches Mo–O symmetrically"}], "bulk_modulus_GPa": 116, "percent_change_of_axes_for_1_percent_of_volume": {"a": 0.32, "b": 0.3, "c": 0.33}}, "structure": {"cell": {"a": 5.809, "b": 6.07, "c": 10.154, "beta": 124.84}, "sites": [["Sr", "2a", 0, 0, 0], ["Sr", "4e", 0.2598, 0.0532, 0.7453], ["Mo", "2d", 0.5, 0, 0.5], ["O", "4e", 0.1805, 0.0465, 0.2828], ["O", "4e", 0.2752, 0.6727, 0.0449], ["O", "4e", 0.3989, 0.2369, 0.0646]], "relaxed_in": "r²SCAN", "starting_structure": "a calculated one from the Alexandria database"}, "ground_state": {"method": "r²SCAN", "program": "dft", "energy_above_hull_meV_per_atom": 13, "magnetic_order": "none"}, "notes_on_the_results": {"notes": ["Its harmonic spectrum, by frozen waves, has a mode of 19i cm⁻¹ at q = (1/2, 0, 0), so the crystal may distort at 0 K, and all of this is for the undistorted structure.", "The remaining notes are on the crystal's structure and ground state.", "The crystal lies 13 meV per atom above another structure of this formula, one built by analogy with a form of Sr₃WO₆, in space group P1."]}, "run_times": {"this_property": ["r²SCAN relaxation in a fixed cell, 7 runs (20 atoms, 140 k-points): from 11 s (3 steps) to 22 s (4 steps) on 16 vCPUs (AMD EPYC), summing to 2.0 min.", "r²SCAN DFPT Γ-point phonons with their ground state, 3 runs (20 atoms, 60 k-points): 46 to 50 s each on 16 vCPUs (AMD EPYC), summing to 2.4 min.", "Together these used 70 vCPU-minutes."]}}